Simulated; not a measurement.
{"formula": "InS", "space_group": "R-3m", "property": "Seebeck coefficient against doping and temperature", "of": {"carriers": "electrons"}, "method": {"name": "Boltzmann equation at a constant relaxation time, on HSE06's bands with spin–orbit coupling, as our own script fitted them to its levels and r²SCAN's", "program": "The DFT code and BoltzTraP2 26.3.1", "known_error": "In our only tests with gaps over 1 eV in r²SCAN, on three oxides and TiCoSb, whose gaps reach 2.2 eV, it fell short of all 14 measured coefficients, typically by a third. Our checks add no k-points between the lines that a note describes, so a value can occasionally be off by several times what they show, above all where many bands cross near an edge, as in a supercell."}, "notes": ["Each mass is that of one parabolic band with as many electrons and the same conductivity or Seebeck coefficient.", "The values without an axis are for grains of all orientations side by side.", "While one sign of carrier conducts, the coefficient depends on how the relaxation time changes with energy, and not on its length. The second set of values has scattering in proportion to the density of states, which in doped crystals missed measurements by more, nearly always falling short, and sometimes had the wrong sign.", "Doping only moves the Fermi level in the static crystal's bands, which is crude at 10²¹ per cm³. Phonon drag and polarons are left out, and whether the crystal can be so doped or so heated isn't calculated.", "The remaining notes are on the crystal's structure and ground state.", "The gap in r²SCAN+rVV10 is typically 20 to 30% too narrow, by our tests."], "caution": "Some of these results are doubtful; see the notes after them.", "values": {"net_doping_per_cm3": [1e+18, 1e+19, 1e+20, 1e+21], "seebeck_coefficient_microvolt_per_K": {"300 K": [-278, -110, -29, null], "600 K": [-369, -183, -61, null], "900 K": [-427, -237, -101, null]}, "seebeck_coefficient_with_scattering_by_density_of_states_microvolt_per_K": {"300 K": [-232, -74, -10, null], "600 K": [-316, -134, -18, null], "900 K": [-367, -177, -30, null]}, "seebeck_coefficient_by_axis_microvolt_per_K": {"a": {"300 K": [-280, -111, -30, null], "600 K": [-371, -185, -63, null], "900 K": [-430, -240, -104, null]}, "c": {"300 K": [-276, -108, -27, null], "600 K": [-365, -179, -57, null], "900 K": [-422, -232, -96, null]}}, "conductivity_over_relaxation_time_1e18_per_ohm_m_s": {"300 K": [0.15, 1.4, 11, null], "600 K": [0.14, 1.3, 11, null], "900 K": [0.13, 1.2, 10, null]}, "conductivity_over_relaxation_time_by_axis_1e18_per_ohm_m_s": {"a": {"300 K": [0.14, 1.3, 11, null], "600 K": [0.13, 1.3, 10, null], "900 K": [0.12, 1.2, 9.9, null]}, "c": {"300 K": [0.17, 1.6, 11, null], "600 K": [0.15, 1.5, 11, null], "900 K": [0.14, 1.3, 10, null]}}, "undoped_seebeck_coefficient_microvolt_per_K": {"900 K": -383}, "undoped_seebeck_coefficient_with_scattering_by_density_of_states_microvolt_per_K": {"900 K": -862}, "undoped_seebeck_coefficient_by_axis_microvolt_per_K": {"a": {"900 K": -764}, "c": {"900 K": 16}}, "undoped_conductivity_over_relaxation_time_1e18_per_ohm_m_s": {"900 K": 0.00021}, "undoped_conductivity_over_relaxation_time_by_axis_1e18_per_ohm_m_s": {"a": {"900 K": 0.00016}, "c": {"900 K": 0.00031}}, "undoped_carriers_of_each_sign_per_cm3": {"900 K": 1200000000000000.0}, "fermi_level_above_the_conduction_band_bottom_eV": {"300 K": [-0.01, 0.08, 0.36, null], "600 K": [-0.09, 0.05, 0.35, null], "900 K": [-0.19, 0.01, 0.32, null]}, "conductivity_mass_in_electron_masses": {"300 K": [0.19, 0.2, 0.26, null], "600 K": [0.21, 0.21, 0.27, null], "900 K": [0.22, 0.23, 0.28, null]}, "seebeck_mass_in_electron_masses": {"300 K": [0.18, 0.19, 0.21, null], "600 K": [0.19, 0.19, 0.22, null], "900 K": [0.2, 0.2, 0.26, null]}, "highest_power_factor_over_relaxation_time_1e10_W_per_m_K2_s": {"300 K": 1.7, "600 K": 5.9, "900 K": 18}, "doping_at_that_power_factor_per_cm3": {"300 K": 7e+18, "600 K": 2e+20, "900 K": 2e+20}, "seebeck_coefficient_at_that_power_factor_microvolt_per_K": {"300 K": -134, "600 K": -58, "900 K": -94}, "with_a_coefficient_of_at_least_100_microvolt_per_K": {"highest_power_factor_over_relaxation_time_1e10_W_per_m_K2_s": {"600 K": 4.7, "900 K": 10}, "doping_at_that_power_factor_per_cm3": {"600 K": 2e+19, "900 K": 1e+20}, "seebeck_coefficient_at_that_power_factor_microvolt_per_K": {"600 K": -135, "900 K": -100}}, "gap_of_these_bands_eV": 1.6}, "structure": {"cell": {"a": 3.875, "c": 24.407}, "sites": [["In", "6c", 0, 0, 0.0572], ["S", "6c", 0, 0, 0.2284]], "relaxed_in": "r²SCAN+rVV10", "starting_structure": "a guess, made by putting other elements into another crystal's structure, and relaxing or resizing it with learned potentials"}, "ground_state": {"method": "r²SCAN+rVV10", "program": "dft", "energy_above_hull_meV_per_atom": 18, "magnetic_order": "none"}, "notes_on_the_results": {"notes": ["The bands are r²SCAN's, corrected by a fit to HSE06's own levels at 60 k-points. Near the edges the fit misses a point that is left out of it by about 1 meV, on average.", "The bands have a gap of 1.60 eV, against a gap of 1.19 eV in r²SCAN with spin–orbit coupling.", "Within 0.3 eV of their bottom, the conduction bands have minima at the zone-boundary point k = (0, 0, 1.5) (one valley). Here k is in the reciprocal axes of the conventional cell. Valleys with a barrier of under 15 meV between them count as one. Where two bands cross, the interpolation can make the crossing look like a valley.", "The sums count the calculated bands' states within 1.2 eV of the band edges, with BoltzTraP2's limit on the Fermi function's argument (fd._FD_XMAX) set to 60. For the second set, our script finds the mean squared velocity at each energy in bins of 0.005 meV, on up to eight randomly shifted k-meshes.", "BoltzTraP2 interpolated the bands from 450 k-points that symmetry leaves distinct, and misses further points near the edges by about 1 meV. The crystal's lattice planes lie up to 8.1 Å apart, so each k-point near a band edge was put on a line of 12 across the zone, at right angles to those planes. As a check, the sums were repeated with lines of half as many, and with a Fourier series that is smoother from one line to the next, each time with other random shifts. That changes the given tables of Seebeck coefficients and conductivities by 1% or less, with a coefficient's size taken as at least 86 μV/K and at most 500.", "The undoped values hang on the gap, and the coefficient above all on the assumption that electrons and holes have the same relaxation time. At 900 K they hold only for a perfect crystal, since a real one's defects can outnumber so few carriers. At 300 and 600 K so few carriers cross the gap that they aren't given.", "A null Seebeck coefficient at one doping is where the Fermi level would lie over 0.5 eV beyond the gap, which wasn't calculated.", "The highest power factor is sought among the dopings of 10¹⁷ to 10²¹ per cm³ that give the coefficient the carriers' own sign, and leave the Fermi level within 0.5 eV of the gap. At 600 and 900 K it is still rising at one of those limits. At 600 and 900 K its coefficient is under 100 μV/K in size, so the carriers' own conduction of heat would leave a poor thermoelectric.", "The remaining notes are on the crystal's structure and ground state.", "The crystal lies 18 meV per atom above another structure of this formula, a measured one (COD 1540925) in space group Pnnm."]}, "run_times": {"this_property": ["r²SCAN single point, 2 runs (4 atoms): 4 s (100 k-points) and 4 s (432 k-points) on 4 vCPUs (AMD EPYC).", "r²SCAN single point with band energies, 2 runs (4 atoms, 100 k-points): 4 s (bands at 3 k-points) and 6 s (bands at 82 k-points) on 4 vCPUs (AMD EPYC).", "r²SCAN+SOC single point with band energies, 6 runs (4 atoms, 100 k-points): from 6 s (bands at 5 k-points) to 11 s (bands at 57 k-points) on 4 vCPUs (AMD EPYC), summing to 53 s.", "Gaussian-process model of a hybrid's correction to the bands, 3 runs: 1 to 2 s each on 4 vCPUs (AMD EPYC), summing to 4 s.", "HSE06+SOC single point with band energies, 2 runs (4 atoms, 81 k-points, light settings): 47 s (bands at 20 k-points) and 52 s (bands at 28 k-points) on 16 vCPUs (AMD EPYC).", "r²SCAN+SOC single point with band energies, 2 runs (4 atoms, 100 k-points, bands at 152 k-points): 9 to 10 s each on 16 vCPUs (Intel Xeon).", "BoltzTraP2, band interpolation and Boltzmann transport, 3 runs (4 atoms, 2 bands): from 19 s to 55 s (both of those: 450 irreducible k-points) on 4 vCPUs (AMD EPYC), summing to 1.8 min.", "BoltzTraP2, band interpolation and search for valleys (4 atoms, 2 bands, 152 irreducible k-points): 17 s on 4 vCPUs (AMD EPYC).", "Together these used 45 vCPU-minutes."]}}